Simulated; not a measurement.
{"formula": "Bi3ScO6", "space_group": "R-3", "property": "point defect", "of": {"defect": "F on O's site", "site": ["O", "18f", 0.0213, 0.1723, 0.8767]}, "method": {"name": "r²SCAN supercell at one k-point, searched from several starting structures in PBEsol, corrected for its size, and set against HSE06's band edges", "program": "VASP 6.6.1, with our DFT code for the band edges and the permittivity, and pydefect 0.10.1 for the correction"}, "notes": ["Charges from +1 to −1 were calculated, in a supercell of 60 atoms whose images lie 10.2 Å apart. There, at one mean-value k-point, away from Γ, VASP relaxed twelve defect structures with PBEsol, and then, with r²SCAN, the best at each charge that the defect held. A relaxation stops, often at its first step in the second functional, once it is predicted to gain under 4 meV more in the first or 8 meV in the second, and that gain is counted. One that runs out of steps may have up to 50 meV left. The size correction (after Kumagai and Oba) uses a static permittivity of 19 to 36 by axis. Of two sites it is on the one that is lowest at a charge of +1, by 0.05 eV in PBEsol. Its other charges were started only there, and on another site its levels may differ.", "Only the nearest neighbours are listed, so longer bonds may be left out. In such a compound of Bi, HSE06's gap may be too wide as well as too narrow, and the levels' depths err with it. The edges' error also passes into the formation energies of charged states, and of those with a shallow or localised carrier.", "The remaining notes are on the crystal's structure and ground state.", "With spin–orbit coupling a gap in r²SCAN is usually too narrow, so it needn't be nearer the real one than the gap without."], "caution": "Some of these results are doubtful; see the notes after them.", "structure": {"cell": {"a": 10.219, "c": 10.647}, "sites": [["Bi", "18f", 0.0488, 0.2577, 0.2023], ["Sc", "3a", 0, 0, 0], ["Sc", "3b", 0, 0, 0.5], ["O", "18f", 0.0213, 0.1723, 0.8767], ["O", "18f", 0.0533, 0.1965, 0.3928]], "relaxed_in": "r²SCAN", "starting_structure": "a calculated one from the Alexandria database"}, "values": {"host_band_gap_eV": 3.46, "stable_charges": [1, -1], "further_charges_may_be_stable": true, "transition_levels": [{"charges": "+1/-1", "above_valence_band_eV": 2.76, "below_conduction_band_eV": 0.7}], "formation_energy_with_fermi_level_at_valence_band_top_eV": {"+1": -1.69, "-1": 3.83}, "formation_energy_with_fermi_level_in_mid_gap_eV": 0.05, "growth_for_these_energies": {"favours_the_defect": "most", "chemical_potentials_from_elements_at_0_K_eV": {"F": -3.69, "O": -2.14}, "in_equilibrium_with": ["the phases into which the crystal would decompose, in its place", "elemental Bi", "solid Bi₂O₃ from the Materials Project", "solid BiOF from the Materials Project"]}}, "ground_state": {"method": "r²SCAN", "program": "our DFT code", "energy_above_hull_meV_per_atom": 59, "magnetic_order": "none"}, "notes_on_the_results": {"notes": ["Aligned by the mean electrostatic potential, HSE06's valence-band top lies 0.45 eV below r²SCAN's, and its conduction-band bottom 0.22 eV above r²SCAN's, whose gap is 2.79 eV with the supercell's settings. These values leave out spin–orbit coupling, which narrows the ground state's gap by 0.24 eV. Unless it is said below, a deep level stays put while those edges move, so its depth changes by that edge's shift.", "The level (+1/−1) takes more than one electron at once, but there the charge 0 lies 0.03 eV higher with its electron self-trapped (and its self-interaction taken out), so near that a negative U isn't shown.", "At a charge of +1, it has 1 Sc at 2.14 Å and 1 Bi at 2.54 Å, where O had 1 Sc at 2.12 Å and 2 Bi at 2.21 to 2.40 Å (of which 1 Bi is now 2.62 Å away). At a charge of −1, it has 1 Sc at 2.09 Å, where O had 1 Sc at 2.12 Å and 2 Bi at 2.21 to 2.40 Å (of which 2 Bi are now 2.64 to 3.18 Å away), and lies 0.6 Å off the site.", "These energies put the crystal 59 meV per atom above its competing phases of other formulas, so it is taken as level with them, which narrows the chemical potentials' range or fixes them.", "The following capture's numbers are only for information, and aren't settled, since one of its two states is never stable. At a charge of 0 the defect can capture a hole from the valence-band top, which frees 2.79 eV. The atoms then move, by 6.9 amu^½ Å in mass-weighted distance, and give 1.39 eV to phonons, so the emission peaks at 1.40 eV. Of that relaxation, 0.27 eV is the correction for the cell's size, mostly for the ions' polarisation beyond it. The motion and its forces are only those within the cell. By the forces that set off that motion, the phonons' mean energy is 34 meV, and so the Huang–Rhys factor is 41. That makes the band 0.51 eV wide at half its height in the cold, and 0.67 eV at 300 K. The two states' parabolas cross 0.35 eV up, which is the classical barrier to capture without light. Any error in HSE06's gap passes into these energies. This capture is at the level (+1/0), 2.79 eV above the valence-band top and 0.67 eV below the conduction-band bottom. That isn't among the levels above, since the state at a charge of 0 misses being stable by 0.03 eV where it comes nearest. In that state the electron traps itself. 57% of its orbital is on one Bi, with 8% on one O nearby. The Bi's 4 bonds to O, of 2.16 to 2.46 Å, change by between −0.17 and +0.53 Å, and its bond to F, of 2.54 Å, lengthens by 0.52 Å. The Bi moves 0.44 Å relative to those neighbours.", "With the Fermi level at the valence-band top, the formation energy is 1.10 eV at a charge of 0. By these runs that charge is never stable.", "F₂ and O₂ are taken as no richer than at 1000 K and 1 bar, and all else is at 0 K. With the Fermi level less than 1.69 eV above the valence-band top its energy is below zero, so it would form until it had pushed the Fermi level back. No growth is in equilibrium with so unstable a crystal. Its own atoms' chemical potentials are on average 0.06 eV higher than those that are used, and one element's may be many times that, which would shift the formation energies, but not the levels.", "The remaining notes are on the crystal's structure and ground state.", "Without spin–orbit coupling, a wide gap in r²SCAN of an oxide of Bi is typically within about 10% of the measured edge of absorption."], "on_the_method": {"known_error": "Twenty donors' levels were 0.15 eV from measured ones on average, but the seven deeper than 0.1 eV were 0.4 off and the worst 1.4; formation energies were 0.5 eV off for Schottky and Frenkel pairs, nearly all in halides, and a like calculation of neutral oxygen vacancies was 0.8 eV off."}}, "run_times": {"this_property": ["Our DFT code, r²SCAN single point (20 atoms, 54 k-points): 15 s on 4 vCPUs (Intel Xeon 6975P-C).", "Our DFT code, HSE06 single point with band energies (20 atoms, 54 k-points, bands at 1 k-point): 1.8 min on 16 vCPUs (AMD EPYC).", "Our DFT code, r²SCAN single point with band energies (20 atoms, 81 k-points, bands at 4 k-points): 17 s on 4 vCPUs (AMD EPYC).", "Our DFT code, r²SCAN DFPT Γ-point phonons, permittivity and Born charges with their ground state (20 atoms, 54 k-points, further k-points of its own for the field's response): 67 s on 16 vCPUs (AMD EPYC).", "pydefect, finite-size charge corrections, 19 runs: 2 to 3 s each on 4 vCPUs (AMD EPYC), summing to 51 s.", "Its runs, timed or not, include those on the perfect crystal, and any on an element, but not those behind its hull of competing phases."]}}